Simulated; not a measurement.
{"formula": "Ca4GeBr5", "space_group": "C2/m", "property": "plasma frequency and Fermi velocity", "method": {"name": "r²SCAN+rVV10", "program": "The DFT code and BoltzTraP2 26.3.1", "known_error": "In our tests on 28 metals, its plasma frequencies missed the measured ones by 13% in the median and were mostly too high, most of all in the magnets Fe and FeSn, at 1.7 and 2.6 times the measured."}, "notes": ["BoltzTraP2 interpolated the bands from 557 irreducible k-points. The sums over the Fermi surface are at 300 K, without spin–orbit coupling. The plasma frequency is Drude's, unscreened. All electrons are taken to have one mean free path λ, which isn't calculated. Correlations that make electrons heavier are left out.", "These are the figures of the magnetic order that is given, and can change much with that order.", "The remaining notes are on the crystal's structure and ground state.", "Without a U, r²SCAN+rVV10 can turn an insulating oxide or halide with moments into a metal.", "r²SCAN+rVV10 can give a metal moments that are too large, or that the real one lacks, and can choose the wrong order."], "caution": "Some of these results are doubtful; see the notes after them.", "structure": {"cell": {"a": 18.41, "b": 4.015, "c": 8.721, "beta": 105.97}, "sites": [["Ca", "4i", 0.1658, 0, 0.104], ["Ca", "4i", 0.4949, 0, 0.7477], ["Ge", "2a", 0, 0, 0], ["Br", "2c", 0, 0, 0.5], ["Br", "4i", 0.3311, 0, 0.1471], ["Br", "4i", 0.3287, 0, 0.658]], "relaxed_in": "r²SCAN+rVV10", "starting_structure": "a calculated one from the Alexandria database"}, "values": {"plasma_frequency_eV": 1.58, "rms_fermi_velocity_1e5_m_per_s": 3.09, "resistivity_times_mean_free_path_1e-16_ohm_m2": 99.0, "lowest_plasma_frequency_eV": 0.13, "highest_plasma_frequency_eV": 2.7, "resistivity_times_mean_free_path_along_best_axis_1e-16_ohm_m2": 38.0, "resistivity_times_mean_free_path_along_worst_axis_1e-16_ohm_m2": null, "spin_polarisation_of_current_percent": 4}, "ground_state": {"method": "r²SCAN+rVV10", "program": "dft", "energy_above_hull_meV_per_atom": 54, "magnetic_order": "ferromagnetic"}, "notes_on_the_results": {"notes": ["The plasma frequency is 2.70 eV along b, 0.43 along a and 0.13 normal to the ab plane, with a root mean square of 1.58.", "The resistivity times λ is 38.0 × 10⁻¹⁶ Ω m² along b, 277 along a and 2400 normal to the ab plane, with a harmonic mean of 99.0. A product of over 999 isn't given as a value, since it is only rough, and the k-mesh's noise can make it far too low.", "The mean plasma frequency is 1.14 eV for the majority spin and 1.10 eV for the minority spin, which add in squares. In these sums the two spins have 0.02 and 0.29 states per eV and atom, with root-mean-square velocities of 7.89 and 2.23 × 10⁵ m/s. With one relaxation time, the current's spin polarisation is 4%, in favour of the majority spin.", "A plasma frequency under 0.2 eV may be mostly the k-mesh's noise.", "Its free electrons move almost only along one direction. Such a metal often opens a gap by a Peierls distortion, which needs a larger cell or less symmetry than the relaxation allows."]}, "run_times": {"this_property": ["r²SCAN+rVV10 single point with band energies, 5 runs (10 atoms, 288 k-points, spin-polarised): from 19 s to 50 s (both of those: bands at 320 k-points) on 16 vCPUs, summing to 3.3 min.", "BoltzTraP2, band interpolation and Boltzmann transport, 3 runs (10 atoms, 6 bands): from 2 s (85 irreducible k-points) to 3 s (557 irreducible k-points) on 4 vCPUs (AMD EPYC), summing to 7 s.", "Together these used 53 vCPU-minutes."]}}